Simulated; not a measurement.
{"formula": "Rh5BeGa4", "space_group": "P4/mmm", "property": "plasma frequency and Fermi velocity", "method": {"name": "r²SCAN", "program": "The DFT code and BoltzTraP2 26.3.1", "known_error": "In our tests on 28 metals, its plasma frequencies missed the measured ones by 13% in the median and were mostly too high, most of all in the magnets Fe and FeSn, at 1.7 and 2.6 times the measured."}, "notes": ["BoltzTraP2 interpolated the bands from 390 irreducible k-points. The sums over the Fermi surface are at 300 K, without spin–orbit coupling. The plasma frequency is Drude's, unscreened. All electrons are taken to have one mean free path λ, which isn't calculated. Correlations that make electrons heavier are left out."], "values": {"plasma_frequency_eV": 4.66, "rms_fermi_velocity_1e5_m_per_s": 7.43, "resistivity_times_mean_free_path_1e-16_ohm_m2": 20.6, "lowest_plasma_frequency_eV": 4.26, "highest_plasma_frequency_eV": 4.85, "resistivity_times_mean_free_path_along_best_axis_1e-16_ohm_m2": 19.2, "resistivity_times_mean_free_path_along_worst_axis_1e-16_ohm_m2": 24.5}, "structure": {"cell": {"a": 2.959, "c": 14.787}, "sites": [["Rh", "1a", 0, 0, 0], ["Rh", "2g", 0, 0, 0.2043], ["Rh", "2g", 0, 0, 0.4081], ["Be", "1d", 0.5, 0.5, 0.5], ["Ga", "2h", 0.5, 0.5, 0.1034], ["Ga", "2h", 0.5, 0.5, 0.3111]], "relaxed_in": "r²SCAN", "starting_structure": "a calculated one from the Open Quantum Materials Database"}, "ground_state": {"method": "r²SCAN", "program": "dft", "energy_above_hull_meV_per_atom": 11, "magnetic_order": "none"}, "notes_on_the_results": {"notes": ["The plasma frequency is 4.85 eV in the ab plane and 4.26 along c, with a root mean square of 4.66. On their own k-mesh, these sums have 0.20 states per eV and atom at the Fermi level.", "The resistivity times λ is 19.2 × 10⁻¹⁶ Ω m² in the ab plane and 24.5 along c, with a harmonic mean of 20.6."]}, "run_times": {"this_property": ["r²SCAN single point with band energies (10 atoms, 507 k-points, bands at 77 k-points): 13 s on 4 vCPUs (Intel Xeon).", "r²SCAN single point with band energies, 4 runs (10 atoms, 507 k-points): from 12 s (bands at 320 k-points) to 21 s (bands at 390 k-points) on 16 vCPUs (Intel Xeon), summing to 64 s.", "BoltzTraP2, band interpolation and Boltzmann transport, 3 runs (10 atoms, 12 bands): from 10 s (77 irreducible k-points) to 12 s (162 irreducible k-points) on 4 vCPUs (AMD EPYC), summing to 32 s.", "Together these used 20 vCPU-minutes."]}}